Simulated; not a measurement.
{"series": "Capture at the (+1/0) level of Be_Ga in β-Ga₂O₃, alone and with a neighbouring defect", "what_changes": "the neighbour", "about": "These values are gathered from the members' own records, and the series may have further members that aren't given here. A pair of members is compared in the methods that have both. The methods disagree on it if two put it in opposite orders, each by more than any stated margin, and it's otherwise too close to tell if one is within that margin. Signs are counted likewise. A percentage is null where the mean size is within the margin. Agreement between methods doesn't show that they're right.", "quantities": [{"quantity": "the level above the valence band, in eV", "methods_and_checks": ["DFT, in supercells of 120 to 224 sites, with the screened hybrid HSE06, r²SCAN with 1/ε∞ of exact exchange (DD-r²SCAN), the middle-range hybrid HISS and plain r²SCAN. Each has its own band edges and its own curves, along the line between the two charges' minima. A small v is a vacancy. HSE06's levels passed their lab check, missing 55 measured ones, mostly in Si, Ge and GaN, by 0.13 eV on average (10% of the gap), while HISS's and r²SCAN's failed it. HSE06's differences within a host missed by 0.14 eV, nearly their own mean size, its only three in oxides were about 0.4 eV too shallow, and no gate oxide or silicon nitride was checked."], "members": [{"member": "Be_Ga", "note": "It lies on site 1 of Ga's 2 kinds (4 O at a mean 1.84 Å in the crystal). Its own record has further notes. It's outside the gap in r²SCAN. The search for starts, in HSE06 or r²SCAN, met a state well under its own lowest Be_Ga(+1), at this charge or another, in which the host had rearranged further or another defect had formed. That state wasn't taken as a start.", "DD-r²SCAN": 1.31, "HISS": 1.12}, {"member": "Be_Ga–H_i", "note": "It lies on site 1 of Ga's 2 kinds (4 O at a mean 1.84 Å in the crystal). It's outside the gap in r²SCAN.", "DD-r²SCAN": 1.32}, {"member": "Be_Ga–Li_Ga", "note": "It lies on site 1 of Ga's 2 kinds (4 O at a mean 1.84 Å in the crystal) and site 1 of Ga's 2 kinds (4 O at a mean 1.84 Å in the crystal).", "HSE06": 1.15, "DD-r²SCAN": 1.97, "HISS": 1.81, "r²SCAN": 0.31}, {"member": "Be_Ga–Li_i", "note": "It lies on site 1 of Ga's 2 kinds (4 O at a mean 1.84 Å in the crystal).", "DD-r²SCAN": 1.31}, {"member": "Be_Ga–Be_Ga", "note": "It lies on site 1 of Ga's 2 kinds (4 O at a mean 1.84 Å in the crystal) and site 1 of Ga's 2 kinds (4 O at a mean 1.84 Å in the crystal). Its own record has further notes.", "DD-r²SCAN": 1.64, "HISS": 1.44, "r²SCAN": 0.23}, {"member": "Be_Ga–F_O", "note": "It lies on site 1 of Ga's 2 kinds (4 O at a mean 1.84 Å in the crystal) and site 1 of O's 3 kinds (3 Ga at a mean 1.91 Å in the crystal). It's outside the gap in r²SCAN.", "HSE06": 0.47, "DD-r²SCAN": 1.21, "HISS": 1.04, "r²SCAN": -0.18}, {"member": "Be_Ga–Mg_Ga", "note": "It lies on site 1 of Ga's 2 kinds (4 O at a mean 1.84 Å in the crystal) and site 2 of Ga's 2 kinds (6 O at a mean 2.00 Å in the crystal). Its own record has further notes. Its +1 is a form that was reached from a neighbouring charge, 0.25 eV (6% of the gap) under the search's, and other members may have such a form uncounted. It's outside the gap in r²SCAN.", "HSE06": 0.85, "DD-r²SCAN": 1.56}, {"member": "Al_Ga–Be_Ga", "note": "It lies on site 1 of Ga's 2 kinds (4 O at a mean 1.84 Å in the crystal) and site 2 of Ga's 2 kinds (6 O at a mean 2.00 Å in the crystal). It's outside the gap in r²SCAN.", "HSE06": 0.58, "DD-r²SCAN": 1.33, "r²SCAN": -0.07}, {"member": "Be_Ga–Si_Ga", "note": "It lies on site 1 of Ga's 2 kinds (4 O at a mean 1.84 Å in the crystal) and site 1 of Ga's 2 kinds (4 O at a mean 1.84 Å in the crystal). Its own record has further notes.", "HSE06": 0.86, "DD-r²SCAN": 1.7, "HISS": 1.54, "r²SCAN": 0.07}, {"member": "Be_Ga–S_O", "note": "It lies on site 1 of Ga's 2 kinds (4 O at a mean 1.84 Å in the crystal) and site 1 of O's 3 kinds (3 Ga at a mean 1.91 Å in the crystal). 0 is never the stable charge. Its own record has further notes.", "HSE06": 2.24, "DD-r²SCAN": 2.77, "HISS": 2.85, "r²SCAN": 1.12}, {"member": "Be_Ga–Cl_O", "note": "It lies on site 1 of Ga's 2 kinds (4 O at a mean 1.84 Å in the crystal) and site 1 of O's 3 kinds (3 Ga at a mean 1.91 Å in the crystal). It's outside the gap in r²SCAN.", "DD-r²SCAN": 1.29, "HISS": 1.09, "r²SCAN": -0.09}, {"member": "Be_Ga–Ca_Ga", "note": "It lies on site 1 of Ga's 2 kinds (4 O at a mean 1.84 Å in the crystal) and site 2 of Ga's 2 kinds (6 O at a mean 2.00 Å in the crystal). It's outside the gap in r²SCAN.", "DD-r²SCAN": 1.34, "HISS": 1.17, "r²SCAN": -0.04}, {"member": "Be_Ga–Fe_Ga", "note": "It lies on site 1 of Ga's 2 kinds (4 O at a mean 1.84 Å in the crystal) and site 2 of Ga's 2 kinds (6 O at a mean 2.00 Å in the crystal). Its own record has further notes.", "HISS": 1.17}, {"member": "Be_Ga–Zn_Ga", "note": "It lies on site 1 of Ga's 2 kinds (4 O at a mean 1.84 Å in the crystal) and site 2 of Ga's 2 kinds (6 O at a mean 2.00 Å in the crystal). Its own record has further notes. The search for starts, in HSE06 or r²SCAN, met a state well under its own lowest Be_Ga–Zn_Ga(+1), at this charge or another, in which the host had rearranged further or another defect had formed. That state wasn't taken as a start.", "DD-r²SCAN": 1.36, "HISS": 1.19, "r²SCAN": 0.02}, {"member": "Be_Ga–Ge_Ga", "note": "It lies on site 1 of Ga's 2 kinds (4 O at a mean 1.84 Å in the crystal) and site 1 of Ga's 2 kinds (4 O at a mean 1.84 Å in the crystal).", "HSE06": 0.86, "DD-r²SCAN": 1.69, "HISS": 1.53, "r²SCAN": 0.06}, {"member": "Be_Ga–Zr_Ga", "note": "It lies on site 1 of Ga's 2 kinds (4 O at a mean 1.84 Å in the crystal) and site 2 of Ga's 2 kinds (6 O at a mean 2.00 Å in the crystal). It's outside the gap in r²SCAN.", "HSE06": 0.67, "r²SCAN": -0.01}, {"member": "Be_Ga–In_Ga", "note": "It lies on site 1 of Ga's 2 kinds (4 O at a mean 1.84 Å in the crystal) and site 2 of Ga's 2 kinds (6 O at a mean 2.00 Å in the crystal). Its own record has further notes. It's outside the gap in r²SCAN.", "DD-r²SCAN": 1.33, "r²SCAN": -0.08}, {"member": "Be_Ga–Sn_Ga", "note": "It lies on site 1 of Ga's 2 kinds (4 O at a mean 1.84 Å in the crystal) and site 2 of Ga's 2 kinds (6 O at a mean 2.00 Å in the crystal).", "HSE06": 0.83, "DD-r²SCAN": 1.66, "HISS": 1.51, "r²SCAN": 0.04}]}, {"quantity": "the mean of the two charges' relaxation energies, in eV", "methods_and_checks": ["DFT, in supercells of 120 to 224 sites, with the screened hybrid HSE06, r²SCAN with 1/ε∞ of exact exchange (DD-r²SCAN), the middle-range hybrid HISS and plain r²SCAN. Each has its own band edges and its own curves, along the line between the two charges' minima. A small v is a vacancy. These missed their lab check: 20 in HSE06, mostly in GaN, were too large by 0.17 eV on average (53% of their mean), as an offset and not a factor, though changes within a host were good to 28%."], "members": [{"member": "Be_Ga", "note": "It lies on site 1 of Ga's 2 kinds (4 O at a mean 1.84 Å in the crystal). Its own record has further notes. HSE06's and r²SCAN's rest on an extended curve.", "HSE06": 1.19, "HISS": 1.53}, {"member": "Be_Ga–H_i", "note": "It lies on site 1 of Ga's 2 kinds (4 O at a mean 1.84 Å in the crystal). HSE06's, DD-r²SCAN's and r²SCAN's rest on an extended curve.", "HSE06": 1.28, "DD-r²SCAN": 1.51, "HISS": 1.57}, {"member": "Be_Ga–Li_Ga", "note": "It lies on site 1 of Ga's 2 kinds (4 O at a mean 1.84 Å in the crystal) and site 1 of Ga's 2 kinds (4 O at a mean 1.84 Å in the crystal). r²SCAN's rests on an extended curve.", "DD-r²SCAN": 1.42, "HISS": 1.5, "r²SCAN": 0.87}, {"member": "Be_Ga–Li_i", "note": "It lies on site 1 of Ga's 2 kinds (4 O at a mean 1.84 Å in the crystal). HSE06's and DD-r²SCAN's rest on an extended curve.", "HSE06": 1.28, "DD-r²SCAN": 1.51, "HISS": 1.57}, {"member": "Be_Ga–Be_Ga", "note": "It lies on site 1 of Ga's 2 kinds (4 O at a mean 1.84 Å in the crystal) and site 1 of Ga's 2 kinds (4 O at a mean 1.84 Å in the crystal). Its own record has further notes. r²SCAN's rests on an extended curve.", "HSE06": 1.28, "DD-r²SCAN": 1.47, "r²SCAN": 0.96}, {"member": "Be_Ga–F_O", "note": "It lies on site 1 of Ga's 2 kinds (4 O at a mean 1.84 Å in the crystal) and site 1 of O's 3 kinds (3 Ga at a mean 1.91 Å in the crystal). HSE06's, DD-r²SCAN's and HISS's rest on an extended curve.", "HSE06": 1.44, "DD-r²SCAN": 1.58, "HISS": 1.68}, {"member": "Be_Ga–Mg_Ga", "note": "It lies on site 1 of Ga's 2 kinds (4 O at a mean 1.84 Å in the crystal) and site 2 of Ga's 2 kinds (6 O at a mean 2.00 Å in the crystal). Its own record has further notes. Its +1 is a form that was reached from a neighbouring charge, 0.25 eV (6% of the gap) under the search's, and other members may have such a form uncounted. HSE06's rests on an extended curve.", "HSE06": 1.78, "DD-r²SCAN": 1.73}, {"member": "Al_Ga–Be_Ga", "note": "It lies on site 1 of Ga's 2 kinds (4 O at a mean 1.84 Å in the crystal) and site 2 of Ga's 2 kinds (6 O at a mean 2.00 Å in the crystal). HSE06's and r²SCAN's rest on an extended curve.", "DD-r²SCAN": 1.44, "HISS": 1.54}, {"member": "Be_Ga–Si_Ga", "note": "It lies on site 1 of Ga's 2 kinds (4 O at a mean 1.84 Å in the crystal) and site 1 of Ga's 2 kinds (4 O at a mean 1.84 Å in the crystal). Its own record has further notes. r²SCAN's rests on an extended curve.", "DD-r²SCAN": 1.64, "HISS": 1.75, "r²SCAN": 0.87}, {"member": "Be_Ga–S_O", "note": "It lies on site 1 of Ga's 2 kinds (4 O at a mean 1.84 Å in the crystal) and site 1 of O's 3 kinds (3 Ga at a mean 1.91 Å in the crystal). 0 is never the stable charge. Its own record has further notes. HSE06's, DD-r²SCAN's, HISS's and r²SCAN's rest on an extended curve.", "HSE06": 2.61, "DD-r²SCAN": 2.93, "HISS": 3.14, "r²SCAN": 2.17}, {"member": "Be_Ga–Cl_O", "note": "It lies on site 1 of Ga's 2 kinds (4 O at a mean 1.84 Å in the crystal) and site 1 of O's 3 kinds (3 Ga at a mean 1.91 Å in the crystal). HSE06's and r²SCAN's rest on an extended curve.", "DD-r²SCAN": 1.4, "HISS": 1.49}, {"member": "Be_Ga–Ca_Ga", "note": "It lies on site 1 of Ga's 2 kinds (4 O at a mean 1.84 Å in the crystal) and site 2 of Ga's 2 kinds (6 O at a mean 2.00 Å in the crystal). HSE06's and r²SCAN's rest on an extended curve.", "HSE06": 1.15, "r²SCAN": 0.41}, {"member": "Be_Ga–Fe_Ga", "note": "It lies on site 1 of Ga's 2 kinds (4 O at a mean 1.84 Å in the crystal) and site 2 of Ga's 2 kinds (6 O at a mean 2.00 Å in the crystal). Its own record has further notes.", "HSE06": 1.03}, {"member": "Be_Ga–Zn_Ga", "note": "It lies on site 1 of Ga's 2 kinds (4 O at a mean 1.84 Å in the crystal) and site 2 of Ga's 2 kinds (6 O at a mean 2.00 Å in the crystal). Its own record has further notes. HSE06's and r²SCAN's rest on an extended curve.", "HSE06": 1.12, "DD-r²SCAN": 1.33, "HISS": 1.42, "r²SCAN": 0.48}, {"member": "Be_Ga–Ge_Ga", "note": "It lies on site 1 of Ga's 2 kinds (4 O at a mean 1.84 Å in the crystal) and site 1 of Ga's 2 kinds (4 O at a mean 1.84 Å in the crystal). HSE06's and r²SCAN's rest on an extended curve.", "DD-r²SCAN": 1.61, "HISS": 1.73}, {"member": "Be_Ga–Zr_Ga", "note": "It lies on site 1 of Ga's 2 kinds (4 O at a mean 1.84 Å in the crystal) and site 2 of Ga's 2 kinds (6 O at a mean 2.00 Å in the crystal). HSE06's and r²SCAN's rest on an extended curve.", "HSE06": 1.27, "HISS": 1.53}, {"member": "Be_Ga–In_Ga", "note": "It lies on site 1 of Ga's 2 kinds (4 O at a mean 1.84 Å in the crystal) and site 2 of Ga's 2 kinds (6 O at a mean 2.00 Å in the crystal). Its own record has further notes. HSE06's and r²SCAN's rest on an extended curve.", "HSE06": 1.11}, {"member": "Be_Ga–Sn_Ga", "note": "It lies on site 1 of Ga's 2 kinds (4 O at a mean 1.84 Å in the crystal) and site 2 of Ga's 2 kinds (6 O at a mean 2.00 Å in the crystal). HSE06's and r²SCAN's rest on an extended curve.", "DD-r²SCAN": 1.69, "HISS": 1.81}]}, {"quantity": "the classical barrier to capturing an electron, in eV, where the level is in the gap and the curves give one under 2.5", "methods_and_checks": ["DFT, in supercells of 120 to 224 sites, with the screened hybrid HSE06, r²SCAN with 1/ε∞ of exact exchange (DD-r²SCAN), the middle-range hybrid HISS and plain r²SCAN. Each has its own band edges and its own curves, along the line between the two charges' minima. A small v is a vacancy. These missed their lab check: half of 16 in HSE06 were 0.12 to 2.3 eV where the measured activation energy is under 0.09, so a high one doesn't show that the real capture is slow."], "members": [{"member": "Be_Ga", "note": "It lies on site 1 of Ga's 2 kinds (4 O at a mean 1.84 Å in the crystal). Its own record has further notes. HSE06's, DD-r²SCAN's and HISS's rest on an extended curve."}, {"member": "Be_Ga–H_i", "note": "It lies on site 1 of Ga's 2 kinds (4 O at a mean 1.84 Å in the crystal)."}, {"member": "Be_Ga–Li_Ga", "note": "It lies on site 1 of Ga's 2 kinds (4 O at a mean 1.84 Å in the crystal) and site 1 of Ga's 2 kinds (4 O at a mean 1.84 Å in the crystal). HSE06's is 0.6 to 0.8, by where the extension begins. DD-r²SCAN's, HISS's and r²SCAN's rest on an extended curve."}, {"member": "Be_Ga–Li_i", "note": "It lies on site 1 of Ga's 2 kinds (4 O at a mean 1.84 Å in the crystal)."}, {"member": "Be_Ga–Be_Ga", "note": "It lies on site 1 of Ga's 2 kinds (4 O at a mean 1.84 Å in the crystal) and site 1 of Ga's 2 kinds (4 O at a mean 1.84 Å in the crystal). Its own record has further notes."}, {"member": "Be_Ga–F_O", "note": "It lies on site 1 of Ga's 2 kinds (4 O at a mean 1.84 Å in the crystal) and site 1 of O's 3 kinds (3 Ga at a mean 1.91 Å in the crystal)."}, {"member": "Be_Ga–Mg_Ga", "note": "It lies on site 1 of Ga's 2 kinds (4 O at a mean 1.84 Å in the crystal) and site 2 of Ga's 2 kinds (6 O at a mean 2.00 Å in the crystal). Its own record has further notes. Its +1 is a form that was reached from a neighbouring charge, 0.25 eV (6% of the gap) under the search's, and other members may have such a form uncounted."}, {"member": "Al_Ga–Be_Ga", "note": "It lies on site 1 of Ga's 2 kinds (4 O at a mean 1.84 Å in the crystal) and site 2 of Ga's 2 kinds (6 O at a mean 2.00 Å in the crystal). HSE06's, DD-r²SCAN's and HISS's rest on an extended curve."}, {"member": "Be_Ga–Si_Ga", "note": "It lies on site 1 of Ga's 2 kinds (4 O at a mean 1.84 Å in the crystal) and site 1 of Ga's 2 kinds (4 O at a mean 1.84 Å in the crystal). Its own record has further notes."}, {"member": "Be_Ga–S_O", "note": "It lies on site 1 of Ga's 2 kinds (4 O at a mean 1.84 Å in the crystal) and site 1 of O's 3 kinds (3 Ga at a mean 1.91 Å in the crystal). 0 is never the stable charge. Its own record has further notes. HSE06's, DD-r²SCAN's, HISS's and r²SCAN's rest on an extended curve.", "DD-r²SCAN": 0.04}, {"member": "Be_Ga–Cl_O", "note": "It lies on site 1 of Ga's 2 kinds (4 O at a mean 1.84 Å in the crystal) and site 1 of O's 3 kinds (3 Ga at a mean 1.91 Å in the crystal)."}, {"member": "Be_Ga–Ca_Ga", "note": "It lies on site 1 of Ga's 2 kinds (4 O at a mean 1.84 Å in the crystal) and site 2 of Ga's 2 kinds (6 O at a mean 2.00 Å in the crystal)."}, {"member": "Be_Ga–Fe_Ga", "note": "It lies on site 1 of Ga's 2 kinds (4 O at a mean 1.84 Å in the crystal) and site 2 of Ga's 2 kinds (6 O at a mean 2.00 Å in the crystal). Its own record has further notes."}, {"member": "Be_Ga–Zn_Ga", "note": "It lies on site 1 of Ga's 2 kinds (4 O at a mean 1.84 Å in the crystal) and site 2 of Ga's 2 kinds (6 O at a mean 2.00 Å in the crystal). Its own record has further notes. r²SCAN's rests on an extended curve."}, {"member": "Be_Ga–Ge_Ga", "note": "It lies on site 1 of Ga's 2 kinds (4 O at a mean 1.84 Å in the crystal) and site 1 of Ga's 2 kinds (4 O at a mean 1.84 Å in the crystal)."}, {"member": "Be_Ga–Zr_Ga", "note": "It lies on site 1 of Ga's 2 kinds (4 O at a mean 1.84 Å in the crystal) and site 2 of Ga's 2 kinds (6 O at a mean 2.00 Å in the crystal)."}, {"member": "Be_Ga–In_Ga", "note": "It lies on site 1 of Ga's 2 kinds (4 O at a mean 1.84 Å in the crystal) and site 2 of Ga's 2 kinds (6 O at a mean 2.00 Å in the crystal). Its own record has further notes. HSE06's is not found, as too few points count. DD-r²SCAN's and HISS's rest on an extended curve. In HSE06 the carrier moves to other atoms on the way to the conduction band, and the curves follow it."}, {"member": "Be_Ga–Sn_Ga", "note": "It lies on site 1 of Ga's 2 kinds (4 O at a mean 1.84 Å in the crystal) and site 2 of Ga's 2 kinds (6 O at a mean 2.00 Å in the crystal)."}]}, {"quantity": "the classical barrier to capturing a hole, in eV, where the level is in the gap and the curves give one under 2.5", "methods_and_checks": ["DFT, in supercells of 120 to 224 sites, with the screened hybrid HSE06, r²SCAN with 1/ε∞ of exact exchange (DD-r²SCAN), the middle-range hybrid HISS and plain r²SCAN. Each has its own band edges and its own curves, along the line between the two charges' minima. A small v is a vacancy. These missed their lab check: half of 16 in HSE06 were 0.12 to 2.3 eV where the measured activation energy is under 0.09, so a high one doesn't show that the real capture is slow."], "members": [{"member": "Be_Ga", "note": "It lies on site 1 of Ga's 2 kinds (4 O at a mean 1.84 Å in the crystal). Its own record has further notes. HSE06's and DD-r²SCAN's rest on an extended curve.", "HSE06": 0.08, "DD-r²SCAN": 0.0, "HISS": 0.03}, {"member": "Be_Ga–H_i", "note": "It lies on site 1 of Ga's 2 kinds (4 O at a mean 1.84 Å in the crystal). HSE06's and DD-r²SCAN's rest on an extended curve.", "HSE06": 0.08, "DD-r²SCAN": 0.0, "HISS": 0.03}, {"member": "Be_Ga–Li_Ga", "note": "It lies on site 1 of Ga's 2 kinds (4 O at a mean 1.84 Å in the crystal) and site 1 of Ga's 2 kinds (4 O at a mean 1.84 Å in the crystal). DD-r²SCAN's, HISS's and r²SCAN's rest on an extended curve.", "HSE06": 0.0, "DD-r²SCAN": 0.07, "HISS": 0.02, "r²SCAN": 0.09}, {"member": "Be_Ga–Li_i", "note": "It lies on site 1 of Ga's 2 kinds (4 O at a mean 1.84 Å in the crystal). HSE06's and DD-r²SCAN's rest on an extended curve.", "DD-r²SCAN": 0.0, "HISS": 0.02}, {"member": "Be_Ga–Be_Ga", "note": "It lies on site 1 of Ga's 2 kinds (4 O at a mean 1.84 Å in the crystal) and site 1 of Ga's 2 kinds (4 O at a mean 1.84 Å in the crystal). Its own record has further notes. HSE06's, DD-r²SCAN's and r²SCAN's rest on an extended curve.", "HSE06": 0.01, "DD-r²SCAN": 0.03, "HISS": 0.0}, {"member": "Be_Ga–F_O", "note": "It lies on site 1 of Ga's 2 kinds (4 O at a mean 1.84 Å in the crystal) and site 1 of O's 3 kinds (3 Ga at a mean 1.91 Å in the crystal). HSE06's, DD-r²SCAN's and HISS's rest on an extended curve.", "DD-r²SCAN": 0.01, "HISS": 0.05}, {"member": "Be_Ga–Mg_Ga", "note": "It lies on site 1 of Ga's 2 kinds (4 O at a mean 1.84 Å in the crystal) and site 2 of Ga's 2 kinds (6 O at a mean 2.00 Å in the crystal). Its own record has further notes. Its +1 is a form that was reached from a neighbouring charge, 0.25 eV (6% of the gap) under the search's, and other members may have such a form uncounted. HSE06's, DD-r²SCAN's and HISS's rest on an extended curve.", "DD-r²SCAN": 0.0, "HISS": 0.03}, {"member": "Al_Ga–Be_Ga", "note": "It lies on site 1 of Ga's 2 kinds (4 O at a mean 1.84 Å in the crystal) and site 2 of Ga's 2 kinds (6 O at a mean 2.00 Å in the crystal). HSE06's and DD-r²SCAN's rest on an extended curve.", "HSE06": 0.07, "DD-r²SCAN": 0.0, "HISS": 0.02}, {"member": "Be_Ga–Si_Ga", "note": "It lies on site 1 of Ga's 2 kinds (4 O at a mean 1.84 Å in the crystal) and site 1 of Ga's 2 kinds (4 O at a mean 1.84 Å in the crystal). Its own record has further notes. HSE06's, DD-r²SCAN's and r²SCAN's rest on an extended curve.", "HSE06": 0.04, "DD-r²SCAN": 0.0, "HISS": 0.01}, {"member": "Be_Ga–S_O", "note": "It lies on site 1 of Ga's 2 kinds (4 O at a mean 1.84 Å in the crystal) and site 1 of O's 3 kinds (3 Ga at a mean 1.91 Å in the crystal). 0 is never the stable charge. Its own record has further notes.", "HSE06": 0.02, "DD-r²SCAN": 0.01, "HISS": 0.01}, {"member": "Be_Ga–Cl_O", "note": "It lies on site 1 of Ga's 2 kinds (4 O at a mean 1.84 Å in the crystal) and site 1 of O's 3 kinds (3 Ga at a mean 1.91 Å in the crystal). HSE06's, DD-r²SCAN's and HISS's rest on an extended curve.", "HSE06": 0.07, "DD-r²SCAN": 0.0, "HISS": 0.02}, {"member": "Be_Ga–Ca_Ga", "note": "It lies on site 1 of Ga's 2 kinds (4 O at a mean 1.84 Å in the crystal) and site 2 of Ga's 2 kinds (6 O at a mean 2.00 Å in the crystal). HSE06's and DD-r²SCAN's rest on an extended curve.", "HSE06": 0.06, "DD-r²SCAN": 0.0, "HISS": 0.01}, {"member": "Be_Ga–Fe_Ga", "note": "It lies on site 1 of Ga's 2 kinds (4 O at a mean 1.84 Å in the crystal) and site 2 of Ga's 2 kinds (6 O at a mean 2.00 Å in the crystal). Its own record has further notes.", "HSE06": 0.0, "HISS": 0.0, "r²SCAN": 0.01}, {"member": "Be_Ga–Zn_Ga", "note": "It lies on site 1 of Ga's 2 kinds (4 O at a mean 1.84 Å in the crystal) and site 2 of Ga's 2 kinds (6 O at a mean 2.00 Å in the crystal). Its own record has further notes. HSE06's, DD-r²SCAN's, HISS's and r²SCAN's rest on an extended curve.", "HSE06": 0.05, "DD-r²SCAN": 0.0, "HISS": 0.01}, {"member": "Be_Ga–Ge_Ga", "note": "It lies on site 1 of Ga's 2 kinds (4 O at a mean 1.84 Å in the crystal) and site 1 of Ga's 2 kinds (4 O at a mean 1.84 Å in the crystal). HSE06's, DD-r²SCAN's and r²SCAN's rest on an extended curve.", "HSE06": 0.04, "DD-r²SCAN": 0.0, "HISS": 0.0}, {"member": "Be_Ga–Zr_Ga", "note": "It lies on site 1 of Ga's 2 kinds (4 O at a mean 1.84 Å in the crystal) and site 2 of Ga's 2 kinds (6 O at a mean 2.00 Å in the crystal). HSE06's and DD-r²SCAN's rest on an extended curve.", "HSE06": 0.05, "DD-r²SCAN": 0.0, "HISS": 0.01}, {"member": "Be_Ga–In_Ga", "note": "It lies on site 1 of Ga's 2 kinds (4 O at a mean 1.84 Å in the crystal) and site 2 of Ga's 2 kinds (6 O at a mean 2.00 Å in the crystal). Its own record has further notes. HSE06's rests on an extended curve.", "HSE06": 0.06, "DD-r²SCAN": 0.0, "HISS": 0.02}, {"member": "Be_Ga–Sn_Ga", "note": "It lies on site 1 of Ga's 2 kinds (4 O at a mean 1.84 Å in the crystal) and site 2 of Ga's 2 kinds (6 O at a mean 2.00 Å in the crystal). HSE06's, DD-r²SCAN's and r²SCAN's rest on an extended curve.", "HSE06": 0.06, "DD-r²SCAN": 0.0, "HISS": 0.02}]}]}